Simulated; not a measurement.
{"formula": "RuO3", "space_group": "P6_322", "property": "surface energy and work function", "of": {"face": "(0 0 0 1)", "termination": "half a plane of O, with Ru at 1.09 Å beneath it as cut"}, "method": {"name": "r²SCAN on a slab", "program": "dft", "known_error": "In our r²SCAN tests, work functions were 0.2 eV too low on average and up to 0.7 (37 faces of 16 crystals), and five elements' mean surface energies within 21% of measurement; compounds' are untested."}, "notes": ["The surface stress is rough: in our test on one face of a metal, it went from 0.8 to 1.9 N/m with the mesh and the thickness.", "The cut leaves half of one plane on each side, and a face that ends in a whole plane can have very different values.", "The cut breaks 15.5 Ru–O (1.88 Å) bonds per nm², for the two new faces together.", "The slab is bare and stoichiometric. A learned potential (PET-OMat) chose its cut and starting positions, from which r²SCAN relaxed it. A reconstruction may have been missed, and no other thickness was tried."], "caution": "Some of these results are doubtful; see the notes after them.", "structure": {"cell": {"a": 4.721, "c": 4.34}, "sites": [["Ru", "2c", "1/3", "2/3", 0.25], ["O", "6g", 0.35, 0, 0]], "relaxed_in": "r²SCAN", "starting_structure": "a calculated one from the Alexandria database", "slab": {"atoms": 48, "thickness_A": 13.0, "surface_cell": {"a": 4.72, "b": 8.18, "gamma": 90.0}}}, "values": {"surface_energy_J_per_m2": 0.6, "work_function_eV": 6.5, "tensile_surface_stress_averaged_over_directions_N_per_m": -3.1, "outer_atoms_move_out_from_slab_middle_A": {"O": {"least": 0.43, "greatest": 0.55}}}, "ground_state": {"method": "r²SCAN", "program": "dft", "energy_above_hull_meV_per_atom": 79, "magnetic_order": "none"}, "notes_on_the_results": {"notes": ["Relaxing moves O atoms by up to 2.2 Å, so the values are of a face that has rearranged, and may no longer end as it was cut."]}, "run_times": {"this_property": ["The learned potential PET-OMat, first guess at the structure, which DFT may not use (8 atoms): 8 s on 4 vCPUs (Intel Xeon).", "The learned potential PET-OMat, screening and relaxations of candidate slabs, 3 runs (at most 112 atoms): from 81 s (1 face) to 7.0 min (12 faces) on 16 vCPUs (AMD EPYC), summing to 12 min.", "r²SCAN relaxation in a fixed cell (48 atoms, 40 k-points, cell with vacuum, 9 steps): 79 s on 16 vCPUs (AMD EPYC).", "r²SCAN relaxation in a fixed cell (24 atoms, 72 k-points, cell with vacuum, 5 steps): 1.7 min on 4 vCPUs (Intel Xeon 6975P-C).", "r²SCAN relaxation in a fixed cell (48 atoms, 32 k-points, cell with vacuum, 9 steps): 6 s on one H100 GPU.", "r²SCAN single point (48 atoms, 84 k-points, cell with vacuum): 55 s on 16 vCPUs (AMD EPYC).", "r²SCAN single point, 3 runs: from 28 s (8 atoms, 2,496 k-points) to 3.8 min (24 atoms, 156 k-points, cell with vacuum) on 4 vCPUs, summing to 5.0 min.", "r²SCAN single point, 2 runs: 4 s (8 atoms, 2,448 k-points) and 5 s (48 atoms, 72 k-points, cell with vacuum) on one H100 GPU.", "Together these used 4.2 vCPU-hours and 16 s of an H100.", "These runs were for 3 cuts of its faces together."]}}